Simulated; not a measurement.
{"formula": "Ca2ScNpN4", "space_group": "P2/m", "property": "magnetic ground state among collinear orders", "method": {"name": "r²SCAN", "program": "dft", "known_error": "On compounds of Ce, Yb and the actinides in our tests, it told rightly whether a magnet has a net moment or is an antiferromagnet in 29 of 41, and gave moments to 30 of 43 that have no magnetic order."}, "notes": ["The moments are spins alone, and a site's is that within a sphere whose radius is about 0.4 of its atom's shortest bond.", "A label such as N1 counts that element's sites, in the structure's order.", "The values with spin–orbit coupling rest on a further run, with no atom moved and the spins started along c. All the others leave it out. A small change in an actinide's spin doesn't show that the coupling matters little.", "A partly filled 5f shell has several states in r²SCAN, and a calculation can end in one that is up to 0.1 eV per atom above the lowest, with another gap and another ranking of the magnetic orders.", "The moments on neptunium are the spins alone, without the orbital moment, which opposes the spin and is usually as large or larger. The real moments on neptunium, and their order, may be quite different, or they may vanish.", "r²SCAN puts the filled 5f levels of neptunium too high and the empty ones too low, so the real gap may be much wider than r²SCAN's.", "With spin–orbit coupling a gap in r²SCAN is usually too narrow, so it needn't be nearer the real one than the gap without."], "caution": "Some of these results are doubtful; see the notes after them.", "values": {"magnetic_order": "ferromagnetic", "kind_of_order_is_decided_in_this_method": false, "net_moment_μB_per_formula_unit": 2.0, "magnetisation_T": 0.21, "site_moments_μB": {"Np": 1.85, "N1": -0.1, "N2": -0.07}, "with_spin_orbit": {"sizes_of_spin_moments_μB": {"Np": 1.71}, "net_spin_moment_μB_per_formula_unit": 1.91}, "without_it_on_the_same_k_points": {"sizes_of_spin_moments_μB": {"Np": 1.85}, "net_spin_moment_μB_per_formula_unit": 2.0}}, "structure": {"cell": {"a": 5.737, "b": 3.445, "c": 5.887, "beta": 107.47}, "sites": [["Ca", "1a", 0, 0, 0], ["Ca", "1e", 0.5, 0.5, 0], ["Sc", "1f", 0, 0.5, 0.5], ["Np", "1g", 0.5, 0, 0.5], ["N", "2m", 0.2531, 0, 0.7093], ["N", "2n", 0.2547, 0.5, 0.2795]], "relaxed_in": "r²SCAN", "starting_structure": "a calculated one from the Alexandria database"}, "ground_state": {"method": "r²SCAN", "program": "dft", "energy_above_hull_meV_per_atom": 22}, "notes_on_the_results": {"notes": ["By their coarse meshes of k-points, the list's energies can be several meV off.", "The magnetic order is undecided, since the lowest states are too close to rank with confidence. One of them has opposed spins and no net moment, and the values are for another.", "This is the lowest state found from ten collinear starts. The list's distances and energies, per Np, are from rougher runs with fewer k-points, on the structure relaxed from parallel spins. With the full k-points, and relaxed only where that promised a gain, the best other state lies 0.4 meV per Np higher. The gap depends on the order: in r²SCAN and on the same k-points, another state, with opposed spins and no net moment, has a gap that is 0.11 eV wider. The list leaves out further states, from +17.1 up."]}}